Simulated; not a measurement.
{"formula": "Sc2AgZn3", "space_group": "Fmmm", "property": "relaxed structure and formation energy", "method": {"name": "r²SCAN", "program": "dft", "known_error": "On alloys and other crystals with few anions or none in our tests, it missed measured formation enthalpies by 0.05 eV per atom and volumes by 1.5% on average. Its competing phases and elements may have used any of our builds. Put on one zero, their energies agreed within 0.13 meV per atom in nine of ten, but about one magnetic run in fifty ended in another state."}, "notes": ["A learned potential took the relaxation's first steps, and DFT finished it. No distortion of lower symmetry was looked for, except any that an order of spins or orbitals brings, so the crystal may be unstable against one.", "The hull is built from a list of measured and predicted phases of these elements, in the same method. Most of those were relaxed by a learned potential and then loosely by DFT, which in a few left the potential's cell as it was.", "In our tests the cohesive energies of 22 transition metals missed by 0.4 eV per atom on average, and a compound carries its elements' errors in proportion.", "The states at the Fermi level are averaged over about 0.1 eV.", "A label such as Sc1 counts that element's sites, in the structure's order.", "The formation energy is relative to hcp Sc (ferromagnetic in r²SCAN, unlike the real metal; the moments lower that metal by about 40 meV per Sc atom), fcc Ag and hcp Zn.", "Our list of phases has no other structure of this formula, so none was compared."], "values": {"formation_energy_eV_per_atom": -0.344, "energy_above_hull_meV_per_atom": 34, "cohesive_energy_eV_per_atom": 2.9, "band_gap_eV": 0.0, "states_at_fermi_level_per_eV_per_atom": 0.51, "unenhanced_sommerfeld_coefficient_mJ_per_K2_per_mol_of_atoms": 1.19, "density_g_per_cm3": 6.19, "volume_Å3_per_atom": 17.61, "magnetic_order": "none", "dimensions_of_bonding": 3, "is_polar": false, "nearest_neighbours_Å": {"Zn–Zn": 2.5, "Ag–Zn": 2.59, "Sc–Zn": 2.95, "Sc–Ag": 2.99}, "neighbours": {"Sc1": "4 Ag at 2.99 Å, 8 Zn at 3.01 Å and 2 Sc at 3.14 Å", "Sc2": "10 Zn (6 at 2.95 and 4 at 3.01 Å), 2 Ag at 2.99 Å and 2 Sc at 3.13 and 3.15 Å", "Ag": "5 Zn (3 at 2.59 and 2 at 3.14 Å) and 6 Sc at 2.99 Å", "Zn1": "2 Zn at 2.50 Å, 3 Ag (1 at 2.59 and 2 at 3.14 Å) and 6 Sc (2 at 2.95 and 4 at 3.01 Å)", "Zn2": "4 Zn (2 at 2.50 and 2 at 3.14 Å), 1 Ag at 2.59 Å and 6 Sc (2 at 2.95 and 4 at 3.01 Å)"}, "lowest_mixture_of_other_formulas": [{"formula": "ScZn2", "space_group": "P6/mmm", "share_of_atoms": 0.75, "formation_energy_eV_per_atom": -0.407, "structure_is_by_analogy": true}, {"formula": "ScAg2", "space_group": "I4/mmm", "share_of_atoms": 0.25, "formation_energy_eV_per_atom": -0.292, "structure_is_from": "the Materials Project"}], "energy_above_that_mixture_meV_per_atom": 34}, "structure": {"cell": {"a": 6.28, "b": 8.813, "c": 15.274}, "sites": [["Sc", "8f", 0.25, 0.25, 0.25], ["Sc", "8g", 0.2491, 0, 0], ["Ag", "8i", 0, 0, 0.1669], ["Zn", "8i", 0, 0, 0.3366], ["Zn", "16m", 0, 0.2453, 0.4183]], "relaxed_in": "r²SCAN", "before_relaxation": {"source": "a calculated one from the Alexandria database", "space_group": "Fmmm", "cell": {"a": 6.285, "b": 8.902, "c": 15.48}, "sites": [["Sc", "8f", 0.25, 0.25, 0.25], ["Sc", "8g", 0.2495, 0, 0], ["Ag", "8i", 0, 0, 0.167], ["Zn", "8i", 0, 0, 0.3365], ["Zn", "16m", 0, 0.2456, 0.4182]]}}, "notes_on_the_results": {"notes": ["No lower state came from starting with parallel or opposed spins."]}, "run_times": {"relaxation_and_ground_state": ["The learned potential PET-MAD, first guess at the structure, which DFT may not use (12 atoms): 10 s on 4 vCPUs (AMD EPYC).", "r²SCAN single point, 8 runs (12 atoms): from 13 s (189 k-points, light settings) to 25 s (189 k-points, spin-polarised, light settings) on 4 vCPUs (AMD EPYC), summing to 2.4 min.", "r²SCAN single point, 5 runs: from 13 s (12 atoms, 504 k-points) to 38 s (24 atoms, 96 k-points, spin-polarised, light settings) on 16 vCPUs (AMD EPYC), summing to 1.8 min.", "r²SCAN relaxation, 2 runs (12 atoms): 10 s (189 k-points, 4 steps) and 20 s (504 k-points, 5 steps) on 16 vCPUs (AMD EPYC).", "r²SCAN single point with band energies (12 atoms, 240 k-points, bands at 195 k-points): 15 s on 16 vCPUs (AMD EPYC).", "Together these used 51 vCPU-minutes."]}}